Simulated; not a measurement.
{"formula": "MgHf2Cu6", "space_group": "P6/mmm", "property": "orbital make-up of the electronic states", "method": {"name": "r²SCAN, with Löwdin's projections of the states", "program": "our DFT code", "known_error": "In our tests on 61 crystals, our DFT code and VASP agreed within 0.05 eV on a centre and 1 point on a share nine times in ten, but another choice of orbitals often changes a share by 10 to 60% of itself, and typically moves a centre by 0.1 eV, or by 0.3 for an early metal's d and 0.7 for a metal's p."}, "notes": ["Our DFT code projects the states on free atoms' orbitals, made orthogonal by Löwdin's method, and our own script averages over energy, so counts and shares are approximate.", "A shell's centre is the mean energy of the middle 80% of its filled states, over all its element's atoms, and its marks are the means around their 10% and 90% points. Its count includes its share of the bonds, so a formally empty shell has one too.", "Energies are from the Fermi level, and states are counted down to −12 eV, or −17 for Hf 5d. A shell may have gaps between its marks, so its centre is a mean and needn't be a level. Weight in a distant band can pull a mark far out, and the centre too.", "Densities of states are of both spins, and are converged to about 5%, except beside narrow peaks and in dips. Those at the Fermi level are averaged over about 0.1 eV, so beside a steep edge they take in its tail.", "These states are calculated without spin–orbit coupling, which would split Hf 5d."], "caution": "Some of these results are doubtful; see the notes after them.", "values": {"filled_shells": {"Hf 5d": {"electrons_per_atom": 3.3, "centre_eV": -2.41, "lower_mark_eV": -5.0, "upper_mark_eV": -0.3}, "Cu 3d": {"electrons_per_atom": 9.7, "centre_eV": -3.23, "lower_mark_eV": -4.3, "upper_mark_eV": -2.2}}, "states_at_the_fermi_level_per_eV_per_atom": 0.57, "mean_states_per_eV_per_atom_in_ranges_from_the_fermi_level": {"−1.5 to 0 eV": 0.5, "−0.3 to 0 eV": 0.58, "0 to 0.3 eV": 0.51, "0 to 1.5 eV": 0.47}, "shares_at_the_fermi_level_percent": {"Hf 5d": 46, "Cu 3d": 12, "the rest": 42}, "states_at_the_fermi_level_per_eV_per_atom_of_its_element": {"Hf 5d": 1.17, "Cu 3d": 0.1}}, "structure": {"cell": {"a": 7.313, "c": 2.865}, "sites": [["Mg", "1a", 0, 0, 0], ["Hf", "2c", "1/3", "2/3", 0], ["Cu", "6k", 0.3315, 0, 0.5]], "relaxed_in": "r²SCAN", "starting_structure": "a calculated one from the Alexandria database"}, "ground_state": {"method": "r²SCAN", "program": "our DFT code", "energy_above_hull_meV_per_atom": 103, "magnetic_order": "none"}, "notes_on_the_results": {"notes": ["Within 1.5 eV of the Fermi level the density of states, per eV and atom and averaged over about 0.1 eV, is highest (0.66) at −0.70 eV. Within 1.5 eV of the Fermi level it is lowest (0.32) at −1.15 eV.", "The rest of the states lies in shells that aren't named, such as most elements' outer s, or in no orbital, as between the atoms. At the Fermi level it is so large that the named shells are a poor description. Most metals' empty p shells aren't projected on, so their neighbours' counts and shares take in part of that weight."]}, "run_times": {"this_property": ["Our DFT code, r²SCAN single point with density of states (9 atoms, 432 k-points, 2,783-point k-mesh for the density of states): 20 s on 16 vCPUs (Intel Xeon)."]}}